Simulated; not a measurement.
{"formula": "Sm2Ni2In", "space_group": "Cmmm", "property": "optical response and colour of a metal", "method": {"name": "r²SCAN", "program": "our DFT code", "known_error": "In our tests on 21 metals, its reflectance near 633 nm missed the measured one by 4 percentage points in the median, but by 19 to 28 in copper, TiN and AuAl₂, and in an earlier test by 38 in VN."}, "notes": ["The spectrum is that of independent particles, without local fields or spin–orbit coupling. The free electrons' damping isn't calculated, but taken as 0.1 eV. The transitions between bands are smeared by 0.1 eV, and their lifetimes, which would smooth peaks and dips, are left out.", "A reflectance is a flat surface's at normal incidence, and the colour is that of its mirror reflection in daylight. They and ε are means over polarisations. The film is free-standing and has that mean ε, and the sunlight is AM1.5G. The sphere is far smaller than the wavelength, and a value for a range is a mean over photon energy.", "The 4f electrons of Sm are held in the core, so every transition from or to them is missing.", "The lowest plasmon is taken as the first energy at which ε₁ rises through zero with an ε₂ under 2, or under 5 if that zero is sharp. The strongest peak of energy loss can lie far higher. Over 8 eV ε₁ often grazes zero, so the plasmon can be many eV wide, and another zero could have counted. Its energy hasn't been tested against measurement.", "The remaining notes are on the crystal's structure and ground state.", "Sm is calculated as trivalent, with its 4f electrons held in the core, so their moment and levels are left out. Its PAW file is pslibrary's, regenerated with an added f projector that was set by agreement with VASP."], "values": {"unscreened_plasma_energy_of_free_electrons_eV": 4.13, "least_unscreened_plasma_energy_over_polarisations_eV": 2.67, "polarisation_of_plasmon_and_onset": "along a", "lowest_plasmon_eV": 12.31, "interband_onset_eV": null, "reflectance_percent": {"450 nm": 51, "550 nm": 54, "633 nm": 57, "650 nm": 57}, "permittivity_at_633_nm": {"ε1": -4.4, "ε2": 18}, "interband_ε2": {"0.5 eV": 61, "0.75 eV": 49, "1 eV": 31, "1.25 eV": 27, "1.5 eV": 23, "2 eV": 18, "3 eV": 12, "5 eV": 6.2}, "plasmonic_quality_−ε1/ε2_at_633_nm": 0.24, "colour_CIELAB": {"L*": 79, "a*": 1, "b*": 3, "C*": 3}, "sunlight_absorbed_by_an_opaque_piece_percent": 40, "daylight_through_a_10_nm_film_percent": 27, "width_of_hyperbolic_range_eV": 0.0, "absorption_of_a_small_sphere_in_water_um2_per_um3": {"400 to 700 nm": 18, "700 to 1350 nm": 5.7}, "mean_interband_ε2_from_800_to_2500_nm": 37}, "structure": {"cell": {"a": 3.924, "b": 14.378, "c": 3.762}, "sites": [["Sm", "4i", 0, 0.137, 0], ["Ni", "4j", 0, 0.2989, 0.5], ["In", "2c", 0.5, 0, 0.5]], "relaxed_in": "r²SCAN", "starting_structure": "a calculated one from the Materials Project"}, "ground_state": {"method": "r²SCAN", "program": "our DFT code", "energy_above_hull_meV_per_atom": 0, "magnetic_order_without_4f_moments": "none"}, "notes_on_the_results": {"notes": ["The free electrons' plasma energy is 4.13 eV (5.0 along a, 2.7 along b and 4.4 along c). The plasmon is given for light polarised along a, where the crystal conducts best. With the transitions between bands, the lowest plasmon lies at 12.31 eV, where that polarisation's ε₁ rises through zero and ε₂, with the free electrons' part, is 0.71.", "For light polarised along a, the ε₂ of the transitions between bands is already over 1 at 0.3 eV, the lowest energy that is looked at, so no onset is given. A clear window, in which it stays under 1 just above the plasmon, is looked for only where the plasmon lies under 5 eV.", "At 633 nm, by axis, ε is −3.0 + 19i along a, −0.64 + 15i along b and −9.6 + 21i along c. Depending on the polarisation, it reflects 56% along a, 50% along b and 65% along c, a contrast of 15 points.", "The absorption of a small sphere of it in water has no strong, clear peak between 0.5 and 5 eV, but rises to 87 μm² per μm³ by 5 eV. The sphere's plasmon needs ε₁ near −3.5 and a small ε₂.", "From 2.07 eV to 2.59 eV, ε₁ is negative for one polarisation and positive for another, and that is the widest of several such stretches. But to count as hyperbolic it has to be larger in size than ε₂ in both, and no such range is 0.05 eV wide. Within that stretch it comes nearest at 2.44 eV, where ε is −4.3 + 16i along a, 0.73 + 14i along b and −4.6 + 14i along c."]}, "run_times": {"this_property": ["Our DFT code, r²SCAN single point with independent-particle optics (5 atoms, 540 k-points, 51 empty bands): 13 min on 4 vCPUs (AMD EPYC)."]}}